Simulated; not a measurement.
{"formula": "Ca2HfZrO6", "space_group": "P2_1/c", "property": "point defect", "of": {"defect": "Hf vacancy"}, "method": {"name": "HSE06 supercell at one k-point, with the atoms held where r²SCAN left them after a search in PBEsol, and corrected for its size", "program": "VASP 6.6.1, with our DFT code for the band gap and the permittivities, and pydefect 0.10.1 for the correction"}, "notes": ["Charges from +4 to −4 were calculated, in a supercell of 80 atoms whose images lie 11.1 Å apart. There, at one mean-value k-point, away from Γ, VASP relaxed 85 defect structures with PBEsol, and then, with r²SCAN, the best at each charge that the defect held. A relaxation stops, often at its first step in the second functional, once it is predicted to gain under 4 meV more in the first or 8 meV in the second, and that gain is counted. One that runs out of steps may have up to 50 meV left. The size correction (after Kumagai and Oba) uses a static permittivity of 27 to 45 by axis.", "Each charge's spin was chosen at a k-point that splits degenerate levels, and in PBEsol unless another came close there, so a higher one may be the true one. Only the nearest neighbours are listed, so longer bonds may be left out.", "The remaining notes are on the crystal's structure and ground state.", "The gap in r²SCAN is typically 20 to 30% too narrow, by our tests."], "caution": "Some of these results are doubtful; see the notes after them.", "values": {"host_band_gap_eV": 5.86, "stable_charges": null, "transition_levels": [{"charges": "+4/+3", "above_valence_band_eV": null, "below_conduction_band_eV": null}, {"charges": "+3/0", "above_valence_band_eV": null, "below_conduction_band_eV": null}, {"charges": "0/-4", "above_valence_band_eV": 1.88, "below_conduction_band_eV": 3.97}]}, "structure": {"cell": {"a": 5.567, "b": 5.753, "c": 9.737, "beta": 124.85}, "sites": [["Ca", "4e", 0.2367, 0.051, 0.7501], ["Hf", "2a", 0, 0, 0], ["Zr", "2d", 0.5, 0, 0.5], ["O", "4e", 0.1407, 0.2016, 0.4436], ["O", "4e", 0.2449, 0.6998, 0.444], ["O", "4e", 0.3549, 0.0401, 0.2489]], "relaxed_in": "r²SCAN", "starting_structure": "a calculated one from the Alexandria database"}, "ground_state": {"method": "r²SCAN", "program": "our DFT code", "energy_above_hull_meV_per_atom": 0, "magnetic_order": "none"}, "notes_on_the_results": {"notes": ["VASP then ran HSE06 on ten of the defect's structures and on the perfect cell, with the atoms held. Those are the states that were stable in r²SCAN or might become so, and the hybrid hasn't tested any other charge. The valence-band top is the perfect cell's highest level, moved by r²SCAN's step from its k-point to the true top, and the gap of 5.9 eV is HSE06's by our DFT code. These values leave out spin–orbit coupling, which narrows the ground state's gap by 0.03 eV.", "The study in r²SCAN has these doubts. The closed shell at a charge of +2 came out unstable beside a stable open one, from whose structure it wasn't started. So a lower form or spin of it may have been missed, and its energy and levels aren't settled. With the Fermi level at the valence-band top, Zr on Hf's site and a distant vacancy of Zr together cost 1.8 eV less, so there this vacancy may turn into such a pair. The hybrid ran only on its structures, so a level beside a charge of +2 isn't settled here either.", "A hybrid can put a charge's structures and spins in another order than r²SCAN does, and tends to favour bonds between anions. So any other one that r²SCAN had relaxed was to be repeated too, if by r²SCAN's differences of energy it would come within 0.2 eV of being stable in HSE06, or within 0.8 eV where it has more such bonds than r²SCAN's choice. That added one run, at a charge of +4, but that changes none of the stable states.", "As the Fermi level rises through the gap, the defect's charge seems to go from +4 to +3, then 0, then −4. (+3/0) isn't settled, and came out 1.55 eV above the valence-band top and 4.31 eV below the conduction-band bottom. It takes more than one electron at once (negative U), and there the charge +2 lies 0.37 eV higher and +1 lies 0.12 eV higher. (0/−4) lies 1.88 eV above the valence-band top and 3.97 eV below the conduction-band bottom.", "At a charge of −4, its 6 nearest O (at first 2.08 Å away) move about 0.2 Å outwards. At a charge of 0, one O atom nearby moves 1.8 Å, into the empty site, and then has 2 O at 1.46 Å. At a charge of +3, with one unpaired electron and 87% of the atoms' spin on two O, one O atom nearby moves 1.7 Å, and then has 2 O at 1.42 to 1.46 Å, while one other O atom moves 1.4 Å, and 5 atoms have between them formed 3 O–O bonds of 1.39 to 1.46 Å. At a charge of +4, with two unpaired electrons and 66% of the atoms' spin on two O, one O atom nearby moves 1.8 Å, and then has 2 O at 1.40 Å, while one other O atom moves 1.1 Å away from the site, and 5 atoms have between them formed 3 O–O bonds of 1.39 to 1.51 Å.", "At a charge of +3, HSE06 leaves a force of 2.1 eV/Å, net of any in the perfect cell, on an atom, so that state might gain up to some tenths of an eV by relaxing.", "At a charge of −2 or above, the vacancy's holes can bond the anions around it in many ways. So further starting structures brought those anions together, or moved one towards the empty site. The most promising new structures, if any, were also relaxed in r²SCAN, and count where it finds them clearly lower. A still lower one isn't ruled out. That near the valence-band top, and at so high a charge, (+4/+3) may not lie in the gap at all, given the error of the correction for the cell's size.", "In the study in r²SCAN, the last hole at a charge of +4 is bound hardly more deeply, if at all, than one that traps itself in the perfect crystal, which gains 0.66 eV with its self-interaction avoided. So it may belong or pass to the host, and that charge may not be stable. HSE06 often makes so wide a gap too narrow, by a few tenths of an eV or, in the widest, by over 2 eV, so levels may lie further from one edge or both than is given, and one just inside the true gap may be missed.", "Separate calculations, on this crystal or similar ones, suggest that, at a charge of +4 or −4, the vacancy may have a lower structure than this search found, in which an atom of another element has left its own site for the empty one. So the values that this is estimated to change most aren't given, and others may be off by some tenths of an eV. The other values and notes are for the structures that were found, which may persist behind a barrier that wasn't calculated."], "on_the_method": {"known_error": "This sort of defect wasn't checked systematically, but donors' levels deeper than 0.1 eV were 0.3 eV from measured ones on average, and anion vacancies' 0.5 eV."}}, "run_times": {"this_property": ["Our DFT code, r²SCAN single point (20 atoms, 36 k-points): 16 s on 4 vCPUs (Intel Xeon).", "Our DFT code, HSE06 single point with band energies (20 atoms, 24 k-points, bands at 3 k-points): 71 s on 16 vCPUs (AMD EPYC).", "Our DFT code, r²SCAN single point with band energies (20 atoms, 72 k-points, bands at 4 k-points): 28 s on 4 vCPUs (Intel Xeon).", "Our DFT code, r²SCAN DFPT Γ-point phonons, permittivity and Born charges with their ground state (20 atoms, 36 k-points, further k-points of its own for the field's response): 61 s on 16 vCPUs (AMD EPYC).", "pydefect, finite-size charge corrections, 90 runs: 1 to 4 s each on 4 vCPUs, summing to 3.5 min.", "Its runs, timed or not, include those on the perfect crystal, and the semilocal search for the defect's structures."]}}